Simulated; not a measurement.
{"formula": "LiNiPaS3", "space_group": "P2_1/m", "property": "band gap", "method": {"name": "HSE06, without phonons or spin–orbit coupling, but for the values that name the coupling", "program": "dft", "known_error": "In our three tests on gaps that end in an empty f level, HSE06 without spin–orbit coupling lay 0 to 1.1 eV above the measured optical gap."}, "notes": ["The change that spin–orbit coupling makes to the gap is from HSE06 made self-consistent with it.", "Coordinates of k are in the reciprocal axes of the conventional cell.", "The remaining notes are on the crystal's structure and ground state.", "Few compounds of Pa have been made, so a missing competing phase is likelier than usual.", "The ground state's two gaps alone don't show whether spin–orbit coupling has inverted the bands."], "structure": {"cell": {"a": 7.486, "b": 3.723, "c": 7.992, "beta": 102.1}, "sites": [["Li", "2e", 0.1448, 0.25, 0.1585], ["Ni", "2e", 0.5904, 0.25, 0.586], ["Pa", "2e", 0.6778, 0.25, 0.2492], ["S", "2e", 0.0953, 0.25, 0.838], ["S", "2e", 0.2717, 0.25, 0.4872], ["S", "2e", 0.5879, 0.25, 0.8643]], "relaxed_in": "r²SCAN", "starting_structure": "a calculated one from the Alexandria database"}, "values": {"band_gap_eV": 0.64, "gap_type": "indirect", "valence_top_at": "Γ", "conduction_bottom_at": "zone-boundary point k = (0, 0, 0.5)", "least_direct_gap_eV": 0.77, "least_direct_gap_at": "zone-boundary point k = (0, 0, 0.5)", "band_gap_with_spin_orbit_eV": 0.59, "least_direct_gap_with_spin_orbit_eV": 0.72}, "ground_state": {"method": "r²SCAN", "program": "dft", "energy_above_hull_meV_per_atom": 35, "band_gap_eV": 0.2, "band_gap_with_spin_orbit_eV": 0.07, "magnetic_order": "none"}, "run_times": {"this_property": ["HSE06 single point with band energies, 6 runs (12 atoms): from 87 s (30 k-points, bands at 5 k-points) to 3.2 min (72 k-points, bands at 5 k-points) on 16 vCPUs (Intel Xeon), summing to 14 min.", "HSE06 single point, 3 runs (12 atoms): from 45 s (30 k-points) to 99 s (72 k-points) on 16 vCPUs (Intel Xeon), summing to 3.5 min.", "HSE06+SOC single point with band energies, 2 runs (12 atoms, 48 k-points): 15 min (bands at 1 k-point) and 41 min (bands at 5 k-points) on 16 vCPUs (Intel Xeon).", "Together these used 20 vCPU-hours."]}}